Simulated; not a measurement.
{"reaction": "GeMe3(NEt2) → GeMe3(NHEt) + C2H4", "what": "Loss of an alkene from NEt2 in (diethylamino)trimethylgermane, in the gas", "ligands": {"Me": "methyl", "NEt2": "diethylamido", "NHEt": "ethylamido"}, "about": "Each species is calculated as one uncharged molecule in vacuum, in its lowest form found, whatever its form in a real solid, liquid or vapour. Molecules are chosen to fill series, and some have never been made.", "series": ["Loss of an alkene from NEt2 in MMe3(NEt2), in the gas", "Loss of an alkene from X in GeMe3X, in the gas", "Loss of an alkene from NEt2 in Ge(NEt2)Z3, in the gas"], "method": {"program": "The DFT code, in Gaussian basis sets, with all electrons and scalar relativity (X2C).", "structures": "Shapes, conformers and spins were searched with the learned potential OrbMol-v2. The lowest few of each spin were then relaxed in PBE0-D3(BJ), which also gave the harmonic vibrations. That used x2c-TZVPPall on C and H, and the energies' basis on other atoms.", "energies": "Single points on those structures, each with a search for lower electronic states, in x2c-TZVPPall (quadruple zeta from K on) with added diffuse functions, and with no counterpoise correction. Open shells are unrestricted, and so is a singlet where that lowers it. Each species has the spin that is lowest in ωB97M-V, which is the main method. ωB97M(2) is a double hybrid.", "CCSD(T)": "On restricted Hartree–Fock orbitals, in x2c-TZVPPall, plus MP2's change on going to x2c-QZVPPall with added diffuse functions. Hf to Hg instead have cc-pwCVTZ-PP and cc-pwCVQZ-PP, with core potentials. The valence is correlated, with any shells just under it, and the rest is frozen. It isn't extrapolated to a complete basis.", "thermal_terms": "An ideal gas at 1 bar, of rigid rotors with PBE0-D3(BJ)'s unscaled harmonic vibrations. The entropy of modes under about 100 cm⁻¹ is damped by Grimme's formula. Only one conformer counts, so entropies and free energies of floppy molecules are rough. All the methods share these terms, and the spin–orbit shift.", "charges_and_bond_orders": "Intrinsic charges and spin populations come from the DFT code's own form of intrinsic atomic orbitals, and bond orders are Wiberg–Mayer indices in similar orbitals.", "spin_orbit_coupling": "Only degenerate radicals' first-order lowering is counted, from their PBE0 orbitals, or for a free atom from the DFT code's built-in PBE atom."}, "check_against_measurements": "This kind of step is unchecked, as the check had no such case. On 16 measured enthalpies of reductive elimination (of H2, CH4, SiH4 or a halogen, mostly from groups 13 and 14), ωB97M-V is off by a mean of 11 kJ/mol (3.7%), and passes the marks that were set beforehand.", "check_of_the_search": "Of 139 random reactions that were searched again, with 2.5 times the effort and other random starts, 0 of 263 species and 2 of 32 saddles came out over 4 kJ/mol lower. The largest fall in a barrier was 41 kJ/mol (13%). The reaction enthalpies moved by a mean of 0.1 kJ/mol (0.04%). That leaves out 1 whose repeat hadn't ended.", "products_less_reactants": {"enthalpy_at_298_K_kJ_per_mol": {"ωB97M-V": 73.3, "PBE0-D3(BJ)": 85.5, "r²SCAN-D4": 75.7, "ωB97M(2)": 74.5, "CCSD(T)": 69.8}, "agreement": "The 5 values agree on its sign. They span 16 kJ/mol, or 21% of ωB97M-V's.", "its_parts_kJ_per_mol": {"ωB97M-V electronic energy": 83.6, "spin–orbit shift": 0.0, "PBE0-D3(BJ) zero-point energy": -13.8, "heating to 298 K": 3.6}, "PBE0-D3(BJ)_entropy_at_298_K_J_per_mol_K": 171, "ωB97M-V_Gibbs_energy_at_1_bar_kJ_per_mol": {"298 K": 22, "500 K": -13, "700 K": -47}, "D3(BJ)_dispersion's_part_of_PBE0's_value_kJ_per_mol": 16.8}, "barrier": {"path": "One step, in the reactant's spin, in which a hydrogen moves from the alkyl group's second carbon to the ligand's donor atom, whose bond to that group breaks. No other mechanism was searched, and one may be faster.", "search": "It's the lowest found in 32 tries with the learned potential OrbMol-v2, refined in PBE0-D3(BJ). Only the potential's own saddle, which lies close by, was followed downhill to both sides.", "check_against_measurements": "This kind of step is unchecked, as the check had no such case. A check on 9 measured activation energies (of β-hydride elimination from alkyls of B, Al and Ga, and of the decay of SiH4, Si2H6 and GeH4) missed its marks, as only 5 gave a saddle in PBE0. With ωB97M-V added for such saddles, 9 of the same cases give one, and ωB97M-V is off by a mean of 10 kJ/mol (6.3%), and most on Si2H6, whose saddle lies under its products. Its changes between like molecules are 83% off, and too few are clear for a verdict.", "from_the_separate_reactants_to_the_saddle_without_tunnelling": {"enthalpy_at_298_K_kJ_per_mol": {"ωB97M-V": 257.4, "PBE0-D3(BJ)": 252.1, "r²SCAN-D4": 247.5, "ωB97M(2)": 259.5, "CCSD(T)": 258.2}, "agreement": "The 5 values agree on its sign. They span 12 kJ/mol, or 5% of ωB97M-V's.", "its_parts_kJ_per_mol": {"ωB97M-V electronic energy": 272.3, "spin–orbit shift": 0.0, "PBE0-D3(BJ) zero-point energy": -14.3, "heating to 298 K": -0.7}, "PBE0-D3(BJ)_entropy_at_298_K_J_per_mol_K": -5, "ωB97M-V_Gibbs_energy_at_1_bar_kJ_per_mol": {"298 K": 259, "500 K": 260, "700 K": 260}, "D3(BJ)_dispersion's_part_of_PBE0's_value_kJ_per_mol": -3.2}, "saddle_in_PBE0-D3(BJ)": {"imaginary_wavenumber_cm⁻¹": 915, "breaking": [{"bond": "C–H", "length_Å": 1.718, "order": 0.29}, {"bond": "N–C", "length_Å": 1.557, "order": 0.86}], "forming": [{"bond": "N–H", "length_Å": 1.139, "order": 0.57}], "moving_hydrogen's_intrinsic_charge_e": 0.28, "centre's_intrinsic_charge_e": 1.09, "atoms_Å": "Ge 0.000 0.000 0.000; C 1.600 -0.981 0.508; H 1.466 -1.379 1.516; H 1.766 -1.816 -0.171; H 2.482 -0.342 0.502; C -1.593 -1.076 0.229; H -1.717 -1.335 1.282; H -1.520 -1.994 -0.353; H -2.469 -0.526 -0.112; C -0.125 1.717 0.899; H -0.984 2.277 0.531; H 0.777 2.310 0.746; H -0.252 1.558 1.971; C 2.322 1.350 -2.179; C 0.828 1.518 -2.355; N 0.021 0.389 -1.877; C 0.055 -0.858 -2.810; C -1.302 -0.796 -3.426; H 2.850 2.183 -2.648; H 2.678 0.427 -2.639; H 2.605 1.330 -1.125; H 0.488 2.420 -1.841; H 0.578 1.645 -3.414; H 0.281 -1.727 -2.183; H 0.890 -0.718 -3.498; H -1.031 0.478 -2.306; H -1.301 -0.713 -4.511; H -1.975 -1.591 -3.103"}}, "rates": {"method": "Transition-state theory for this one path, with no tunnelling or recrossing. It's capped where the step or its reverse would outrun the collisions of hard spheres 5 Å across. It's the forward rate alone, in the high-pressure limit, so a small molecule at a reactor's pressure can be far slower, and a surface far faster. The rates aren't checked against measurements, and an error of 10 kJ/mol changes one 8-fold at 300 °C. The methods share their entropies, whose error can be tenfold too, and isn't in the spread.", "200 °C": {"log10_of_the_rate_per_s": {"ωB97M-V": -15.6, "PBE0-D3(BJ)": -15.1, "r²SCAN-D4": -14.6, "ωB97M(2)": -15.9, "CCSD(T)": -15.7}, "spread_across_methods_in_powers_of_ten": 1.3, "in_ωB97M-V": {"set_by": "the saddle", "ΔH_kJ_per_mol": 257, "log10_of_the_prefactor_of_exp(−ΔH/RT)_per_s": 12.8}}, "300 °C": {"log10_of_the_rate_per_s": {"ωB97M-V": -10.6, "PBE0-D3(BJ)": -10.1, "r²SCAN-D4": -9.7, "ωB97M(2)": -10.8, "CCSD(T)": -10.7}, "spread_across_methods_in_powers_of_ten": 1.1, "in_ωB97M-V": {"set_by": "the saddle", "ΔH_kJ_per_mol": 257, "log10_of_the_prefactor_of_exp(−ΔH/RT)_per_s": 12.8}}, "400 °C": {"log10_of_the_rate_per_s": {"ωB97M-V": -7.0, "PBE0-D3(BJ)": -6.6, "r²SCAN-D4": -6.3, "ωB97M(2)": -7.2, "CCSD(T)": -7.1}, "spread_across_methods_in_powers_of_ten": 0.9, "in_ωB97M-V": {"set_by": "the saddle", "ΔH_kJ_per_mol": 257, "log10_of_the_prefactor_of_exp(−ΔH/RT)_per_s": 12.9}}}, "species": [{"species": "GeMe3(NEt2)", "name": "(diethylamino)trimethylgermane", "formula": "C7H19GeN", "spin": "singlet", "starts_relaxed": {"by the learned potential": 36, "by DFT, until clearly higher": 3}, "in_PBE0-D3(BJ)": {"bonds_to_the_centre": [{"ligand": "Me", "count": 2, "distances_Å": {"Ge–C": 1.947}, "bond_order": 0.9, "relaxed_force_constant_N_per_m": 259, "ligand's_intrinsic_charge_e": -0.25}, {"ligand": "Me", "count": 1, "distances_Å": {"Ge–C": 1.957}, "bond_order": 0.87, "relaxed_force_constant_N_per_m": 246, "ligand's_intrinsic_charge_e": -0.27}, {"ligand": "NEt2", "count": 1, "distances_Å": {"Ge–N": 1.843}, "bond_order": 0.84, "relaxed_force_constant_N_per_m": 310, "ligand's_intrinsic_charge_e": -0.33}], "angles_degrees": {"C–Ge–C": [109, 110, 111], "C–Ge–N": [107, 112]}, "centre's_charge_e": {"intrinsic": 1.1, "Bader": 1.76}, "dipole_moment_D": 0.45, "highest_filled_level_eV": -5.72, "orbital_gap_eV": 5.45, "zero_point_energy_kJ_per_mol": 652.9, "entropy_at_298_K_J_per_mol_K": 504, "strongest_harmonic_infrared_bands_[cm⁻¹,km/mol]": [[835, 147], [1227, 101], [1401, 68], [3044, 76], [3117, 108]], "atoms_Å": "Ge 0.000 0.000 0.000; C -0.889 -1.730 0.089; H -0.994 -2.051 1.126; H -1.879 -1.665 -0.363; H -0.315 -2.488 -0.446; C -1.073 1.388 0.840; H -1.259 1.123 1.882; H -2.032 1.489 0.332; H -0.561 2.350 0.818; C 1.747 -0.137 0.871; H 2.250 0.831 0.884; H 2.381 -0.847 0.339; H 1.633 -0.484 1.900; C 1.447 2.578 -1.853; C 0.172 1.816 -2.196; N 0.151 0.429 -1.786; C 0.895 -0.472 -2.641; C 0.114 -0.899 -3.875; H 1.415 3.596 -2.251; H 2.329 2.086 -2.267; H 1.581 2.646 -0.771; H -0.683 2.330 -1.746; H 0.004 1.865 -3.278; H 1.163 -1.369 -2.072; H 1.854 -0.030 -2.952; H -0.178 -0.036 -4.476; H 0.711 -1.560 -4.508; H -0.797 -1.425 -3.582"}}, {"species": "GeMe3(NHEt)", "name": "(ethylamino)trimethylgermane", "formula": "C5H15GeN", "spin": "singlet", "starts_relaxed": {"by the learned potential": 32, "by DFT, until clearly higher": 3}, "in_PBE0-D3(BJ)": {"bonds_to_the_centre": [{"ligand": "Me", "count": 2, "distances_Å": {"Ge–C": 1.944}, "bond_order": 0.91, "relaxed_force_constant_N_per_m": 264, "ligand's_intrinsic_charge_e": -0.25}, {"ligand": "Me", "count": 1, "distances_Å": {"Ge–C": 1.955}, "bond_order": 0.86, "relaxed_force_constant_N_per_m": 249, "ligand's_intrinsic_charge_e": -0.27}, {"ligand": "NHEt", "count": 1, "distances_Å": {"Ge–N": 1.846}, "bond_order": 0.86, "relaxed_force_constant_N_per_m": 307, "ligand's_intrinsic_charge_e": -0.35}], "angles_degrees": {"C–Ge–C": [110, 111, 112], "C–Ge–N": [106, 107, 112]}, "centre's_charge_e": {"intrinsic": 1.12, "Bader": 1.76}, "dipole_moment_D": 0.77, "highest_filled_level_eV": -6.25, "orbital_gap_eV": 5.97, "zero_point_energy_kJ_per_mol": 504.9, "entropy_at_298_K_J_per_mol_K": 456, "strongest_harmonic_infrared_bands_[cm⁻¹,km/mol]": [[552, 62], [836, 148], [1154, 88], [2953, 72], [3144, 43]], "atoms_Å": "Ge 0.000 0.000 0.000; C -1.848 0.427 -0.428; H -2.522 -0.147 0.209; H -2.062 0.187 -1.470; H -2.043 1.489 -0.274; C 1.225 1.045 -1.109; H 1.107 0.780 -2.161; H 2.260 0.853 -0.822; H 1.027 2.112 -0.997; C 0.375 -1.896 -0.221; H -0.285 -2.482 0.419; H 0.218 -2.195 -1.258; H 1.408 -2.121 0.045; C 1.447 0.365 3.908; C 1.518 0.300 2.394; N 0.200 0.379 1.796; H 1.009 1.312 4.234; H 0.825 -0.443 4.296; H 2.442 0.288 4.354; H 1.967 -0.654 2.099; H 2.205 1.083 2.034; H -0.270 1.233 2.067"}}, {"species": "C2H4", "name": "ethylene", "formula": "C2H4", "smiles": "C=C", "spin": "singlet"}], "run_times": ["search over shapes, conformers and spins, with the learned potential OrbMol-v2, 3 runs (6 to 28 atoms): 14 to 502 s each on 4 vCPUs (AMD EPYC).", "PBE0-D3(BJ) relaxations and vibrations, in the DFT code (28 atoms): 289 s on 16 vCPUs (AMD EPYC).", "single points in four functionals, with PBE0's charges and bond orders, in the DFT code, 2 runs (28 atoms): 120 s each on 16 vCPUs (AMD EPYC).", "PBE0-D3(BJ) relaxations and vibrations, in the DFT code (22 atoms): 289 s on 8 vCPUs (AMD EPYC).", "single points in four functionals, with PBE0's charges and bond orders, in the DFT code (22 atoms): 130 s on 8 vCPUs (AMD EPYC).", "PBE0-D3(BJ) relaxations and vibrations, in the DFT code (6 atoms): 10 s on 4 vCPUs (AMD EPYC).", "single points in four functionals, with PBE0's charges and bond orders, in the DFT code (6 atoms): 17 s on 4 vCPUs (AMD EPYC).", "CCSD(T) in a triple-zeta basis, and MP2 in a quadruple-zeta one, in the DFT code, 2 runs (28 atoms): 31 to 35 s each on one H200.", "CCSD(T) in a triple-zeta basis, and MP2 in a quadruple-zeta one, in the DFT code (22 atoms): 308 s on 32 vCPUs (AMD EPYC).", "CCSD(T) in a triple-zeta basis, and MP2 in a quadruple-zeta one, in the DFT code (6 atoms): 5 s on 4 vCPUs (AMD EPYC).", "search for the saddle point, with the learned potential OrbMol-v2 (28 atoms): 1,181 s on 4 vCPUs (AMD EPYC).", "PBE0-D3(BJ) saddle search and vibrations, in the DFT code (28 atoms): 158 s on 16 vCPUs (AMD EPYC)."]}